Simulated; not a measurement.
{"material": "amorphous SiO₂/largely crystalline HfO₂ with an oxide layer of 75% Li and 25% W", "family": "dipole layers between amorphous silica and largely crystalline hafnia", "design": {"dopant": "Li", "codopant": "W", "share": 25}, "added_cations_1e14_per_cm2": {"Li": 5.44, "W": 1.81}, "method": "Learned potentials made this structure. NEP89 quenched the two films, and PET-MAD relaxed them, and then, with every mass set to 25 u, melted the middle of the stack at 5000 K, held it at 3200 K for 4.5 ps, cooled it to 1400 K in 9 ps and then to 100 K, and relaxed it. r²SCAN at 500 eV (PAW, Γ point, dipole correction) then relaxed it for up to 12 steps, towards 0.12 eV/Å. Atoms tagged 0 stayed where the potentials put them, and those tagged 2 moved as one body. The undoped stacks' and crystalline oxides' values were calculated beforehand in the DFT code, with the same PAW files. A threshold shift is the vacuum step of a blank, which is the same stack with a layer of HfO₂, less this stack's.", "check_against_measurements": "This method missed its check: for six elements, differences between mean shifts were 0.32 V off, where 0.25 was allowed and predicting no change gives 0.44. That supports a large change's direction, and not its size. The other quantities are unchecked. No measured shift was compared for Li. No measured shift was compared for W.", "limits": "There is no silicon channel, gate metal or fixed charge, and the layer was put at the interface by hand. The potentials have no explicit long-range electrostatics. PET-MAD's energies favour large dipoles more than r²SCAN's do, so it probably exaggerates differences between layers. The slab's free faces can set its gap. The melt's height is fixed by an assumed volume for each oxide, which the added thickness mostly repeats.", "note": "This is one small glass. Its step scatters from glass to glass by 0.6 to 1.2 V, depending on the layer, so only the mean of many is a prediction. A state's shares are as the DFT code divides it among the atoms, and another division would give other shares.", "zero_of_the_shifts": "The blank only adds HfO₂ to HfO₂, which should shift nothing, yet its vacuum step lies 0.26 ± 0.05 V from that of the stack with no layer, for an unknown cause. So the zero of these shifts is unsure by about that much, and those from the blank were mostly more negative than the measured ones.", "threshold_shift_of_all_cells_V": {"mean": -0.741, "standard_error": 0.079, "cells": 127, "mean_from_the_stack_with_no_layer": -0.474}, "r2SCAN": {"vacuum_step_hafnia_less_silica_eV": -0.138, "slab_gap_eV": 3.823, "highest_filled_state_shares": {"O": 0.94, "Si": 0.0, "Hf": 0.06, "Li": 0.0, "W": 0.0}, "lowest_empty_state_shares": {"O": 0.41, "Si": 0.0, "Hf": 0.15, "Li": 0.01, "W": 0.43}, "threshold_shift_V": -0.965, "largest_force_left_eV_per_angstrom": 0.645, "dopants": {"Li": {"effective_coordination_number": 3.06, "oxygen_bond_angstrom": 1.947, "share_of_its_oxygens_on_Si": 0.56, "share_of_its_oxygens_on_Hf": 0.33}, "W": {"effective_coordination_number": 4.0, "oxygen_bond_angstrom": 1.792, "share_of_its_oxygens_on_Si": 0.0, "share_of_its_oxygens_on_Hf": 0.5}}, "Si_O_Si_bridges": 45, "oxygens_on_one_Si": 6, "O_O_bonds": 0}, "structure_from_the_learned_potentials": {"cell_angstrom": [10.5, 10.5, 28.0], "elements": "O Si O Si O O Si Si O Si O Si O O O O Si O O O O Si Si O O O Si O O O O O Si O O O O Si O O O O Si O O Si Si Si O O O Si O O Si O O O O O O Si Si O O O O O Si Si Si Si O O O O O Hf O Hf O Hf O O O O Hf O O O Hf O O O Hf Hf O O O O O Hf O O O Hf O O O O O Hf Hf Hf Hf Hf Hf O O Hf O O O O Hf Hf O Hf O O Hf O Hf O O O O Hf Hf Hf O O O O O O Li O O O O Li Li O O W Li O Li W Li", "tags": "11000111100000111010100001100110101010001001010000001100100111111111110012121112111122121221121111122122122212211212212221221212222211112212121111111111111111111", "positions_angstrom": [[2.851, 9.13, 15.938], [7.087, 2.165, 11.058], [5.775, 4.204, 5.408], [0.482, 7.724, 6.052], [7.397, 4.171, 7.418], [2.966, 3.934, 9.862], [5.586, 10.364, 10.57], [4.342, 7.951, 11.681], [7.093, 3.388, 12.042], [7.151, 4.893, 5.972], [1.87, 5.605, 8.287], [2.647, 4.184, 8.298], [4.549, 8.046, 6.31], [10.038, 4.964, 7.283], [7.131, 2.657, 9.505], [7.19, 5.307, 10.15], [6.326, 6.515, 9.721], [0.224, 9.252, 5.507], [7.497, 7.74, 9.679], [6.677, 8.81, 7.423], [5.694, 1.334, 11.263], [1.114, 0.074, 5.96], [10.056, 5.0, 5.652], [2.691, 8.866, 8.213], [0.391, 0.531, 7.328], [1.404, 4.988, 11.742], [2.773, 4.02, 11.476], [0.072, 7.45, 7.627], [1.223, 1.496, 5.179], [10.168, 5.691, 9.814], [0.438, 1.026, 12.101], [8.544, 4.627, 5.148], [2.989, 9.512, 9.68], [0.797, 4.043, 5.172], [2.515, 2.507, 11.879], [3.434, 2.932, 5.463], [6.952, 10.243, 9.717], [5.918, 7.465, 6.941], [4.088, 4.281, 7.562], [10.306, 6.548, 5.17], [3.76, 7.521, 13.095], [8.363, 1.619, 7.513], [0.286, 5.98, 8.308], [10.094, 3.262, 10.86], [2.669, 10.062, 6.013], [7.905, 4.33, 13.073], [9.507, 0.617, 8.136], [7.537, 9.067, 8.768], [5.611, 6.534, 8.233], [2.092, 7.518, 6.0], [8.942, 9.605, 8.24], [4.738, 3.371, 6.366], [8.385, 1.306, 11.49], [10.03, 1.118, 9.554], [7.131, 2.637, 7.903], [1.788, 3.089, 7.425], [9.122, 5.204, 12.252], [5.706, 2.26, 7.136], [6.842, 6.506, 6.004], [6.601, 5.282, 13.438], [4.45, 10.189, 9.448], [9.897, 1.64, 11.054], [5.04, 4.624, 13.653], [5.214, 6.876, 10.85], [4.01, 4.646, 12.338], [3.02, 8.263, 10.739], [5.267, 9.3, 11.736], [2.162, 0.18, 10.442], [2.078, 0.924, 11.946], [10.345, 4.802, 11.235], [1.808, 2.898, 5.788], [3.081, 8.616, 6.648], [0.283, 7.379, 13.376], [2.002, 9.045, 22.848], [1.83, 2.567, 18.739], [5.503, 9.043, 22.844], [7.304, 0.308, 17.18], [0.352, 6.728, 18.793], [2.238, 7.671, 18.462], [3.753, 2.646, 22.41], [2.948, 0.331, 13.116], [3.778, 1.388, 18.705], [8.432, 9.374, 15.282], [4.591, 7.178, 17.089], [3.756, 4.115, 21.02], [7.255, 4.114, 21.029], [4.984, 3.25, 16.406], [2.011, 6.602, 22.793], [5.392, 0.285, 19.197], [0.252, 4.118, 21.032], [7.252, 2.641, 22.415], [9.104, 5.644, 19.197], [5.284, 2.762, 18.469], [9.002, 6.601, 22.8], [3.762, 6.259, 18.57], [10.413, 1.707, 18.565], [5.851, 8.108, 14.839], [3.6, 4.596, 17.242], [1.933, 5.264, 19.197], [2.006, 3.794, 22.84], [7.257, 1.389, 20.829], [8.81, 9.57, 17.343], [3.761, 6.644, 20.834], [0.245, 1.392, 20.834], [7.752, 8.493, 12.689], [5.505, 5.233, 21.317], [0.25, 9.364, 21.035], [7.256, 6.642, 20.838], [8.732, 2.821, 18.385], [3.751, 9.363, 21.028], [9.001, 3.793, 22.848], [8.64, 3.846, 16.324], [1.668, 4.097, 17.474], [3.754, 7.895, 22.421], [1.565, 9.327, 17.5], [0.252, 7.897, 22.428], [9.003, 5.234, 21.324], [2.22, 10.492, 19.016], [5.504, 1.35, 22.78], [7.253, 7.894, 22.424], [3.752, 1.389, 20.829], [8.949, 0.305, 19.175], [7.255, 9.361, 21.03], [5.504, 6.599, 22.794], [3.882, 7.489, 15.252], [0.251, 2.646, 22.418], [3.731, 1.721, 16.63], [5.504, 10.477, 21.311], [0.255, 6.644, 20.843], [9.001, 9.045, 22.852], [2.001, 10.481, 21.317], [5.5, 3.792, 22.841], [7.326, 6.328, 18.592], [0.136, 8.323, 16.044], [6.919, 2.791, 16.529], [0.086, 3.086, 16.753], [2.001, 1.354, 22.785], [9.001, 10.481, 21.318], [7.048, 1.604, 18.554], [2.006, 5.234, 21.318], [10.324, 8.562, 18.477], [8.999, 1.351, 22.791], [8.469, 3.522, 14.318], [5.536, 5.588, 19.223], [7.659, 8.082, 17.955], [9.458, 5.703, 15.136], [8.399, 4.634, 9.09], [7.432, 5.37, 16.858], [0.132, 0.31, 17.151], [0.548, 5.738, 17.081], [6.356, 0.313, 13.846], [8.203, 7.033, 11.622], [6.541, 6.259, 15.376], [2.102, 6.365, 15.075], [5.023, 3.12, 14.273], [7.084, 9.248, 14.128], [2.996, 0.27, 14.979], [4.674, 5.519, 14.948], [1.927, 7.1, 12.546], [0.33, 6.842, 15.055], [4.88, 1.398, 13.266]]}, "structure_after_r2SCAN": {"cell_angstrom": [10.5, 10.5, 28.0], "elements": "O Si O Si O O Si Si O Si O Si O O O O Si O O O O Si Si O O O Si O O O O O Si O O O O Si O O O O Si O O Si Si Si O O O Si O O Si O O O O O O Si Si O O O O O Si Si Si Si O O O O O Hf O Hf O Hf O O O O Hf O O O Hf O O O Hf Hf O O O O O Hf O O O Hf O O O O O Hf Hf Hf Hf Hf Hf O O Hf O O O O Hf Hf O Hf O O Hf O Hf O O O O Hf Hf Hf O O O O O O Li O O O O Li Li O O W Li O Li W Li", "tags": "11000111100000111010100001100110101010001001010000001100100111111111110012121112111122121221121111122122122212211212212221221212222211112212121111111111111111111", "positions_angstrom": [[2.709, 9.379, 15.829], [7.041, 2.21, 11.059], [5.775, 4.204, 5.408], [0.482, 7.724, 6.052], [7.397, 4.171, 7.418], [2.915, 3.896, 9.846], [5.556, 10.401, 10.542], [4.319, 7.98, 11.624], [7.018, 3.42, 12.059], [7.151, 4.893, 5.972], [1.87, 5.605, 8.287], [2.647, 4.184, 8.298], [4.549, 8.046, 6.31], [10.038, 4.964, 7.283], [7.138, 2.635, 9.496], [7.104, 5.214, 10.076], [6.364, 6.518, 9.719], [0.224, 9.252, 5.507], [7.549, 7.7, 9.601], [6.677, 8.81, 7.423], [5.638, 1.389, 11.194], [1.114, 0.074, 5.96], [10.056, 5.0, 5.652], [2.691, 8.866, 8.213], [0.391, 0.531, 7.328], [1.297, 4.966, 11.716], [2.666, 4.039, 11.434], [0.072, 7.45, 7.627], [1.223, 1.496, 5.179], [10.122, 5.691, 9.773], [0.396, 1.06, 12.072], [8.544, 4.627, 5.148], [2.982, 9.556, 9.652], [0.797, 4.043, 5.172], [2.476, 2.535, 11.888], [3.434, 2.932, 5.463], [6.933, 10.22, 9.727], [5.918, 7.465, 6.941], [4.088, 4.281, 7.562], [10.306, 6.548, 5.17], [3.724, 7.524, 13.02], [8.363, 1.619, 7.513], [0.286, 5.98, 8.308], [9.991, 3.288, 10.844], [2.669, 10.062, 6.013], [7.758, 4.504, 12.99], [9.507, 0.617, 8.136], [7.537, 9.067, 8.768], [5.611, 6.534, 8.233], [2.092, 7.518, 6.0], [8.942, 9.605, 8.24], [4.738, 3.371, 6.366], [8.324, 1.336, 11.517], [9.996, 1.13, 9.56], [7.131, 2.637, 7.903], [1.788, 3.089, 7.425], [9.022, 5.285, 12.185], [5.706, 2.26, 7.136], [6.842, 6.506, 6.004], [6.419, 5.428, 13.278], [4.431, 10.252, 9.406], [9.825, 1.666, 11.05], [4.889, 4.776, 13.529], [5.256, 6.946, 10.83], [3.85, 4.804, 12.233], [3.032, 8.296, 10.668], [5.198, 9.368, 11.73], [2.132, 0.223, 10.395], [2.031, 0.944, 11.901], [10.239, 4.835, 11.2], [1.808, 2.898, 5.788], [3.081, 8.616, 6.648], [0.252, 7.417, 12.973], [1.48, 9.263, 22.526], [1.395, 2.83, 18.546], [4.98, 9.261, 22.522], [6.753, 0.56, 16.886], [-0.176, 6.837, 18.406], [1.726, 7.873, 18.149], [3.231, 2.864, 22.088], [2.91, 0.356, 13.062], [3.248, 1.656, 18.413], [8.228, 9.586, 15.142], [4.359, 7.425, 16.995], [3.233, 4.333, 20.697], [6.732, 4.332, 20.706], [4.538, 3.666, 16.168], [1.489, 6.82, 22.47], [4.861, 0.53, 18.874], [-0.27, 4.336, 20.71], [6.73, 2.859, 22.093], [8.56, 5.867, 18.847], [4.754, 3.008, 18.188], [8.48, 6.819, 22.478], [3.275, 6.527, 18.336], [10.001, 1.891, 18.314], [5.706, 8.267, 14.655], [3.157, 4.968, 16.999], [1.393, 5.463, 18.842], [1.484, 4.012, 22.518], [6.734, 1.607, 20.506], [8.266, 9.849, 17.182], [3.238, 6.862, 20.512], [-0.277, 1.61, 20.512], [7.706, 8.819, 12.539], [4.983, 5.451, 20.994], [-0.272, 9.582, 20.712], [6.733, 6.86, 20.515], [8.268, 2.993, 18.217], [3.229, 9.581, 20.705], [8.478, 4.011, 22.526], [8.183, 4.031, 16.342], [1.303, 4.224, 17.152], [3.232, 8.113, 22.099], [1.147, 9.526, 17.162], [-0.27, 8.115, 22.106], [8.48, 5.452, 21.002], [1.698, 10.742, 18.706], [4.982, 1.568, 22.458], [6.73, 8.112, 22.102], [3.229, 1.607, 20.506], [8.467, 0.502, 18.902], [6.732, 9.579, 20.708], [4.982, 6.817, 22.472], [3.708, 7.7, 15.144], [-0.271, 2.864, 22.096], [3.033, 2.297, 16.351], [4.981, 10.695, 20.989], [-0.268, 6.862, 20.52], [8.478, 9.263, 22.53], [1.479, 10.699, 20.995], [4.978, 4.01, 22.519], [6.741, 6.618, 18.301], [0.148, 8.717, 15.429], [6.461, 3.068, 16.394], [-0.35, 3.24, 16.615], [1.478, 1.572, 22.463], [8.479, 10.699, 20.996], [6.502, 1.84, 18.283], [1.483, 5.452, 20.996], [9.849, 8.628, 17.882], [8.476, 1.569, 22.469], [8.336, 3.864, 14.326], [5.03, 5.737, 18.941], [7.107, 8.408, 17.826], [8.857, 6.593, 14.682], [8.402, 4.723, 9.028], [7.076, 5.649, 16.598], [-0.329, 0.504, 16.908], [0.068, 5.898, 16.604], [6.193, 0.542, 13.735], [8.92, 7.447, 12.331], [6.77, 6.547, 14.97], [1.921, 6.595, 14.856], [4.81, 3.259, 14.104], [6.904, 9.469, 13.963], [2.823, 0.546, 14.899], [4.486, 5.589, 14.876], [2.011, 6.738, 12.774], [0.086, 7.12, 14.738], [4.706, 1.548, 13.135]]}, "run_times": ["melt and quench of 2 cells with the learned potential PET-MAD, 64 runs (161 atoms): 2,930 to 5,419 s each on 4 vCPUs (AMD EPYC, Intel Xeon).", "r²SCAN relaxation, 127 runs (161 atoms): 95 to 744 s each on 16 vCPUs (AMD EPYC, Intel Xeon).", "HSE06 single point, 4 runs (161 atoms): 447 to 603 s each on 16 vCPUs (AMD EPYC, Intel Xeon)."]}